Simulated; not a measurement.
{"formula": "ScGa7N8", "space_group": "Cm", "property": "point defect", "of": {"defect": "C on N's site", "site": ["N", "2a", 0.6937, 0, 0.0023]}, "method": {"name": "HSE06 supercell at one k-point, with the atoms relaxed from where r²SCAN left them after a search in PBEsol, and corrected for its size, with r²SCAN's changes of energy in a larger supercell of 128 atoms", "program": "VASP 6.6.1, with our DFT code for the band gap and the permittivities, and pydefect 0.10.1 for the correction", "known_error": "Only two deep acceptors' levels were checked, which were 0.06 and 0.13 eV deeper than measured; those tests had no larger supercell and no relaxation in the hybrid."}, "notes": ["Only the nearest neighbours are listed, so longer bonds may be left out. An element's sites are numbered in the order in which the structure lists them.", "The remaining notes are on the crystal's structure and ground state.", "The gap in r²SCAN is typically 20 to 30% too narrow, by our tests."], "caution": "Some of these results are doubtful; see the notes after them.", "structure": {"cell": {"a": 10.434, "b": 6.445, "c": 7.64, "beta": 133}, "sites": [["Sc", "2a", 0, 0, 0], ["Ga", "2a", 0.0884, 0, 0.6671], ["Ga", "2a", 0.504, 0, 0.0043], ["Ga", "2a", 0.5812, 0, 0.6645], ["Ga", "4b", 0.2518, 0.2526, 0.5012], ["Ga", "4b", 0.338, 0.248, 0.1709], ["N", "2a", 0.1984, 0, 0.9997], ["N", "2a", 0.2771, 0, 0.6679], ["N", "2a", 0.6937, 0, 0.0023], ["N", "2a", 0.7623, 0, 0.6538], ["N", "4b", 0.027, 0.2599, 0.1763], ["N", "4b", 0.4406, 0.2518, 0.5021]], "relaxed_in": "r²SCAN", "starting_structure": "an ordered model of a disordered alloy, made by putting other elements into a structure from the Materials Project or the Crystallography Open Database and relaxing it with the learned potential PET-OMat"}, "values": {"host_band_gap_eV": 3.38, "stable_charges": [3, 0, -1], "further_charges_may_be_stable": true, "transition_levels": [{"charges": "+3/0", "above_valence_band_eV": 0.5, "below_conduction_band_eV": 2.88}, {"charges": "0/-1", "above_valence_band_eV": 1.0, "below_conduction_band_eV": 2.38}], "capture_of_a_carrier": {"charge_before": 0, "captures": "electron", "zero_phonon_line_eV": 2.38, "relaxation_energy_eV": 0.57, "mean_phonon_energy_meV": 60, "huang_rhys_factor": 9.5, "classical_barrier_to_nonradiative_capture_eV": 1.43, "emission_peak_if_radiative_eV": 1.81, "emission_width_at_300_K_eV": 0.48}}, "ground_state": {"method": "r²SCAN", "program": "our DFT code", "energy_above_hull_meV_per_atom": 71, "magnetic_order": "none"}, "notes_on_the_results": {"notes": ["Charges from +3 to −1 were calculated, in a supercell of 64 atoms whose images lie 10.0 Å apart. There, at one mean-value k-point, away from Γ, VASP relaxed 109 defect structures with PBEsol, and then, with r²SCAN, the best at each charge that the defect held. A relaxation stops, often at its first step in the second functional, once it is predicted to gain under 4 meV more in the first or 8 meV in the second, and that gain is counted. One that runs out of steps may have up to 50 meV left. The size correction (after Kumagai and Oba) uses a static permittivity of 10.1 to 11.2 by axis. Each of three sites of N had its own search through the charges. The numbers here are for the site N3, on which the defect costs least in r²SCAN, to within 0.05 eV, at a charge of 0. Of the six sites that N has, only three were calculated.", "VASP then relaxed the perfect cell and six of the defect's structures in HSE06, on the same lattice. The perfect cell's atoms moved by up to 0.01 Å, which gained 0.00 eV, and the defect's structures were given the same moves beforehand. The valence-band top is the perfect cell's highest level, moved by r²SCAN's step from its k-point to the true top, and the gap of 3.4 eV is HSE06's by our DFT code.", "With r²SCAN, VASP also relaxed the states that are stable or nearly so in a larger supercell, of 128 atoms whose images lie 12.3 Å apart, and corrected them likewise. That changed their energies by +0.25 eV at +3, +0.17 eV at +2, +0.14 eV at +1, +0.03 eV at 0 and +0.01 eV at −1. HSE06 wasn't run in that cell, and its energies at those charges are given the same changes. A still larger cell might move a level by up to as much again, either way.", "As the Fermi level rises through the gap, the defect's charge goes from +3 to 0, then −1. (+3/0) lies 0.50 eV above the valence-band top and 2.88 eV below the conduction-band bottom. It takes more than one electron at once (negative U), and there the charge +2 lies 0.57 eV higher and +1 lies 0.08 eV higher. (0/−1) lies 1.00 eV above the valence-band top and 2.38 eV below the conduction-band bottom.", "Counting from the valence-band top, the study from r²SCAN's energies, in the same gap, has (+3/+1) at 0.26 eV; (+1/0) at 0.59 eV; (0/−1) at 1.12 eV. Not all of that study's levels are settled.", "At a charge of −1, it has 4 Ga at 1.96 to 1.99 Å, where N had 4 Ga at 1.98 Å. At a charge of 0, with one unpaired electron and 38% of the atoms' spin on one C, it has 4 Ga at 1.99 to 2.10 Å, where N had 4 Ga at 1.98 Å. At a charge of +3, it has 1 N at 1.32 Å and 1 Ga at 1.97 Å, where N had 4 Ga at 1.98 Å (of which 3 Ga are now 2.25 to 2.90 Å away), and lies 0.7 Å off the site, and one N atom has moved 1.3 Å towards the defect's site.", "The defect's own relaxation in HSE06 gained 0.06 eV at +3, 0.03 eV at +2, 0.08 eV at +1, 0.01 eV at 0 and 0.00 eV at −1.", "At a charge of 0 the defect can capture an electron from the conduction-band bottom, which frees 2.38 eV. The atoms then move, by 1.4 amu^½ Å in mass-weighted distance, and give 0.57 eV to phonons, so the emission peaks at 1.81 eV. Of that relaxation, 0.18 eV is the correction for the cell's size, mostly for the ions' polarisation beyond it. The motion and its forces are only those within the cell. By the forces that set off that motion, the phonons' mean energy is 60 meV, and so the Huang–Rhys factor is 9.5. That makes the band 0.44 eV wide at half its height in the cold, and 0.48 eV at 300 K. The two states' parabolas cross 1.4 eV up, which is the classical barrier to capture without light. Any error in HSE06's gap passes into these energies. Stiff modes rule the phonons' mean energy, so the Huang–Rhys factor is a lower bound. In our one test, HSE06 put the emission of C in GaN 0.6 eV too low.", "The levels on the other sites are only for information, and are from r²SCAN's energies in the first supercell, counted from HSE06's valence-band top. On N5 it costs 0.59 eV more in mid-gap, and has (+3/0) at 0.65 eV; (0/−1) at 1.89 eV. On N4 it costs 0.59 eV more in mid-gap, and has (+3/0) at 0.69 eV; (0/−1) at 1.92 eV.", "HSE06 often makes so wide a gap too narrow, by a few tenths of an eV or, in the widest, by over 2 eV, so levels may lie further from one edge or both than is given, and one just inside the true gap may be missed."]}, "run_times": {"this_property": ["Our DFT code, r²SCAN single point (16 atoms, 45 k-points): 11 s on 4 vCPUs (Intel Xeon 6975P-C).", "Our DFT code, HSE06 single point with band energies (16 atoms, 45 k-points, bands at 5 k-points): 92 s on 16 vCPUs (AMD EPYC).", "Our DFT code, r²SCAN single point with band energies (16 atoms, 100 k-points, bands at 4 k-points): 21 s on 4 vCPUs (AMD EPYC).", "Our DFT code, r²SCAN DFPT Γ-point phonons, permittivity and Born charges with their ground state (16 atoms, 96 k-points, further k-points of its own for the field's response): 2.6 min on 4 vCPUs (AMD EPYC 9R45).", "pydefect, finite-size charge corrections, 141 runs: 2 to 4 s each on 4 vCPUs, summing to 5.3 min.", "Its runs, timed or not, include those on the perfect crystal, and the semilocal search for the defect's structures."]}}